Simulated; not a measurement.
{"formula": "Na4GeSe4·14H2O", "space_group": "C2", "property": "spin–orbit splittings at the band edges", "method": {"name": "r²SCAN with spin–orbit coupling", "program": "dft", "known_error": "In our tests on 11 semiconductors with no atom heavier than tellurium, r²SCAN's split-off energies were typically 5% under the measured ones (in Carrier and Wei, arXiv:cond-mat/0403409), while its gaps are usually too narrow, and its spin splittings have had only one test against measurement (Sakano et al., arXiv:1205.3005)."}, "notes": ["The bands, and so the gap, were made self-consistent with spin–orbit coupling, with no atom moved.", "Coordinates of k are in the reciprocal axes of the conventional cell.", "The remaining notes are on the crystal's structure and ground state.", "The gap in r²SCAN+rVV10 is typically 20 to 30% too narrow, by our tests."], "values": {"r²SCAN_gap_without_the_coupling_eV": 2.76, "r²SCAN_gap_with_the_coupling_eV": 2.71, "valence_top_at": "near k = (0.58, 0, −0.5)", "conduction_bottom_at": "Γ", "valence_split_off_energy_eV": 0.15, "valence_spin_splitting_meV": 55, "conduction_spin_splitting_meV": 0, "conduction_spin_splitting_coefficient_α_eV_Å": "under 0.05"}, "structure": {"cell": {"a": 12.746, "b": 10.877, "c": 8.041, "beta": 107.72}, "sites": [["Na", "4c", 0.1445, 0, 0.5897], ["Na", "4c", 0.166, 0.7046, 0.3214], ["Ge", "2a", 0, 0.2848, 0], ["O", "4c", 0.0072, 0.9771, 0.3068], ["O", "4c", 0.0298, 0.7165, 0.8161], ["O", "4c", 0.141, 0.2142, 0.5533], ["O", "4c", 0.1416, 0.7853, 0.5787], ["O", "4c", 0.171, 0.849, 0.093], ["O", "4c", 0.187, 0.5084, 0.4781], ["O", "4c", 0.2227, 0.563, 0.1416], ["H", "4c", 0.0102, 0.8958, 0.2602], ["H", "4c", 0.0386, 0.0326, 0.2378], ["H", "4c", 0.0404, 0.6271, 0.8296], ["H", "4c", 0.0823, 0.753, 0.9201], ["H", "4c", 0.091, 0.7561, 0.6401], ["H", "4c", 0.1033, 0.2701, 0.6119], ["H", "4c", 0.1139, 0.2338, 0.4296], ["H", "4c", 0.1213, 0.4666, 0.4026], ["H", "4c", 0.1514, 0.9364, 0.0845], ["H", "4c", 0.1692, 0.5102, 0.06], ["H", "4c", 0.1805, 0.5014, 0.5943], ["H", "4c", 0.213, 0.759, 0.6594], ["H", "4c", 0.2347, 0.0978, 0.9306], ["H", "4c", 0.2481, 0.8494, 0.095], ["Se", "4c", 0.0484, 0.4107, 0.7946], ["Se", "4c", 0.1504, 0.1592, 0.1377]], "relaxed_in": "r²SCAN+rVV10", "starting_structure": "a calculated one from the Materials Project"}, "ground_state": {"method": "r²SCAN+rVV10", "program": "dft", "energy_above_hull_meV_per_atom": 0, "magnetic_order": "none"}, "notes_on_the_results": {"notes": ["Without the coupling, the valence edge at the zone-boundary point k = (1, 0, −0.5) has three levels within 72 meV. With it, the second pair of levels there lies 28 meV lower than the first, and the third 171 meV lower. That fits one threefold level which the crystal field has split, with a split-off energy of 148 meV, though the levels' orbitals weren't examined.", "Without the coupling, the conduction edge isn't a threefold level that lies clear of the other bands, so it gets no split-off energy.", "Spins at the valence edge: the band's two branches lie 55 meV apart, with their spins along [3 0 2]. The edge is a valley away from the k-points at which time reversal makes them meet, so it has no linear coefficient. Of such points the band comes nearest to the edge at the zone-boundary point k = (0.5, 0.5, −0.5), 25 meV lower, near which its branches part by 2αk, with α of 0.21 eV Å roughly along [0 1 1] and next to nothing across it.", "Spins at the conduction edge: the band's two branches lie within 1 meV of each other. Near Γ they have no splitting that is linear in k, or one with a coefficient under 0.05 eV Å. The fit gives about 0.027, which is too small to be resolved here."]}, "run_times": {"this_property": ["r²SCAN single point, 2 runs (51 atoms): 11 s (18 k-points) and 28 s (80 k-points) on 16 vCPUs (AMD EPYC).", "r²SCAN single point with band energies, 2 runs (51 atoms, 18 k-points): 19 s (bands at 35 k-points) and 19 s (bands at 24 k-points) on 16 vCPUs (AMD EPYC).", "r²SCAN+SOC single point with band energies (51 atoms, 18 k-points, with a search for the band edges over many further k-points): 2.4 min on 16 vCPUs (AMD EPYC).", "Together these used 58 vCPU-minutes."]}}